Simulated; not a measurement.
{"title": "Selective deposition: ZrCl₄ [zirconium tetrachloride] on a layer of the inhibitor SiMe₃(NMe₂) [(dimethylamino)trimethylsilane] on amorphous SiO₂ with 4.1 OH per nm²", "layer": {"each_molecule_binds_by": "SiMe₃(NMe₂) + H* → SiC₃H₉* + C₂H₇N", "molecules_in_the_full_cell": 4, "molecules_per_nm2": 2.8, "note": "The layer is taken as given here, whether or not it would form and last at a process's temperature."}, "notation": "A star marks what is bound to the surface, and an inhibitor's group is written as its formula in square brackets.", "series": [{"series": "Selective deposition: ZrCl₄ [zirconium tetrachloride] on a layer of SiMe₃(NMe₂) [(dimethylamino)trimethylsilane] on each surface", "what_changes": "the surface"}, {"series": "Selective deposition: each precursor on a layer of SiMe₃(NMe₂) [(dimethylamino)trimethylsilane] on amorphous SiO₂ with 4.1 OH per nm²", "what_changes": "the precursor"}, {"series": "Selective deposition: ZrCl₄ [zirconium tetrachloride] on a layer of each inhibitor on amorphous SiO₂ with 4.1 OH per nm²", "what_changes": "the inhibitor"}], "method": {"slab": "The slab was cut from a glass that the learned potential PET-MAD-S 1.6 quenched from the melt, and that r²SCAN+rVV10 relaxed to zero stress. Its lower part is held, and the cut bonds there are capped with H or OH. That potential chose which silanols to condense, and annealed the top, and r²SCAN+rVV10 then chose among several forms. Learned potentials proposed the layer's packing. For this record DFT relaxed all but the 34 held atoms of the slab's 149 (Si₃₃C₁₂H₄₄O₆₀), in a periodic cell of 12.05 by 12.04 Å at 91° (1.45 nm²) that is 30 Å high. Those atoms and that height are the full layer's.", "dft": "Plane-wave PAW DFT, with a cutoff of 540 eV (around which the plane waves fade out), the Γ point alone, Gaussian smearing of 0.01 eV and a dipole correction. Each gas is one molecule in a box, at the same cutoff. Structures were converged on r²SCAN+rVV10's own forces, to 0.05 eV/Å, or at worst 0.1, unless a doubt says otherwise, by our optimiser, in which a learned potential only chooses the next point. Each energy is then a single point with a search for lower electronic states, magnetic ones included. The values in HSE06-D3(BJ), optB88-vdW, rev-vdW-DF2 and ωB97M-V are such single points on r²SCAN+rVV10's structures, and not those methods' own minima or saddles.", "search": "The structures were proposed by the potential PET-MAD (PET-MAD-S 1.6, learned from r²SCAN without spin), with D3(BJ) added. For binding, the whole precursor was dropped on the layer from up to 32 starts, and the lowest were briefly annealed with the layer. A reaction's own start counts as bound too, unless the potential's way in to it has a hump that would hinder it. A lower start behind such a hump is noted, or listed as a reaction if it binds by over 1.8 eV. Each search's energies count from the lowest, in DFT, of a few forms of the layer alone, among them any lower one that it had itself made. These reactions were searched, unless a note says otherwise: the sort that is fastest on the clean face and up to two others, at the roomiest places that the layer leaves, and the likeliest of a few sorts of attack on the inhibitor. For each, the precursor was lowered into the layer from up to 32 starts, held with its bonds half made, and annealed. The lowest structures were climbed to saddles, or scanned along those bonds. Where the top was low, the precursor was also drawn back out by stages, to look for a higher point on its way in. DFT then converged the best path's top and its products, but didn't follow the path between them. A saddle has a negative curvature in DFT along the reacting bonds, and may have soft unstable motions besides. Where none was reached, the top is a structure that springs held, without the springs' energy, which can lie above or below the true saddle. Where the way in has a top too, the values are for the one whose free energy at 500 K is estimated to be higher, and each rate takes whichever is higher by its own method and temperature. A second learned potential also annealed some of the best structures, and its structure is used where DFT found that clearly lower. A lower pose or path, or another reaction altogether, may exist.", "states": "All of these are r²SCAN+rVV10's, unless a key names another method. An atom's number is its place in the cell, and a bonded neighbour is any atom within about 1.3 times the sum of the covalent radii, which at a saddle can be a mere contact. Energies count from the surface before the step, with any arriving gas far away. A slab's gap and edges are those of the whole thin slab at its k-points, surface states and underside included, so they aren't the material's own. The dipole is the whole cell's, and is positive where its positive end is on top. The room above a site is the mean distance to the inhibitors' nearest heavy atom from points 1.5, 3 and 4.5 Å above it, each counted up to 6 Å. Positions are those of the precursor and the atoms that hold it, with the vacuum along +z.", "rates": "Rates are by transition-state theory, from each named method's energies on r²SCAN+rVV10's structures, with a value for each temperature. The spread is the range of the methods' logarithms. rev-vdW-DF2 and optB88-vdW are close kin, so their agreement shows little. Gases are ideal, with their translation, rigid rotation, symmetry number and spin. Calculated vibrations are r²SCAN+rVV10's harmonic ones, of the whole molecule and of the surface's light atoms that it engages. A small imaginary one counts as real, and any under 50 cm⁻¹ is raised to that. Vibrations from the clean face are r²SCAN+rVV10's harmonic ones for the same sort of state without the inhibitor, so they leave out any entropy that crowding takes. Estimated vibrations come from a rule of ours, which turns a gas's rigid motions into soft vibrations and is fitted to calculated ones, so their prefactors are only typical ones. On 919 calculated states, most of them outside that fit, it misses the free energy's thermal part by 12% on average (about 13-fold in a rate at 280 °C), and by far more with bulky ligands, so it's shifted to match a like calculated state where there is one. Every site is taken to cover 0.2 nm², to match the calculated one, to ignore its neighbours and to trap each molecule that strikes it while it's empty. Desorption follows from that by detailed balance. “At once” marks a constant over kT/h, about 10¹³ s⁻¹, where this theory fails and no spread is given. A reaction's rate is how fast an unreacted site is converted for good, if that were its only reaction. A product can fall back until its by-product leaves, or until a further step uses it up, which is assumed to take a second. Only the time that a site spends unreacted is counted, so a rate can exceed that step's. The rate includes the wait for a molecule, so it can't exceed the collisions, and methods that all reach that limit may still differ on the barrier. Tunnelling, other conformers and a weakly bound molecule's free gliding are left out, so the spread isn't the whole error. These are single steps on an ideal face, and not rates of growth."}, "known_errors": ["This method's transition states missed our check against measurements: r²SCAN+rVV10 put 18 of 19, mostly of small molecules on silicon and metals, lower against the gas than experiments do, and was off by 0.38 eV on average (76% of their mean size, or 3.7 decades in a rate at 250 °C), and rev-vdW-DF2 by 0.30 eV (59%). A second check judged r²SCAN+rVV10's mean errors by pass marks that we fixed beforehand. Its measurements are mostly of small molecules, and its desorptions mostly of weakly bound ones, near 200 K. The 55 free-energy barriers to desorption from metals were 22% off, mostly too high, which passes, but is no better than guessing one value for all (rev-vdW-DF2 was 30% off, mostly too low, and misses). Without Au and Ag r²SCAN+rVV10's error is 32%, which would miss. The 31 on bare oxides and graphite were 18% off, which passes (rev-vdW-DF2 was 29% off, and misses). The 20 prefactors of desorption were 1.5 decades off, mostly too high, which only just passes, but is no better than guessing one value for all. The 16 free-energy barriers to a first reaction on metals were 26% off, mostly too low, which misses (rev-vdW-DF2 was 26% off, mostly too low, and misses). The 14 free-energy barriers to a layer's decomposition on metals were 51% off, mostly too high, which misses, and is no better than guessing one value for all (rev-vdW-DF2 was 50% off, and misses). The worst was four times too high, in a perfect layer that left its fragments no free site, and 3 more layers gave no value. The 10 chances that a precursor reacts at a collision were 4.2 decades off, too high in 8, which misses, and is no better than guessing one value for all (rev-vdW-DF2 was 4.0 decades off, too high in 8, and misses). About half of those references are our estimates from the dose that saturates a face, whereas the calculation is for its best site. The 12 chances that H₂ or CH₄ reacts at a collision with a metal were 1.6 decades off, too high in 12, which passes (rev-vdW-DF2 was 1.0 decades off, too high in 10, and passes). The 43 full layers' densities were 27% off, which misses. On metals the outcome was right for 42 of 43 molecules that react on heating, and 18 of 27 that leave whole, which misses. Another 5 of its slowest cases hadn't ended. No rate was checked for a precursor of Mo, Ru or Hf, on a native oxide, or for any precursor on a layer.", "The layer is one packing in a small periodic cell, on an ideal slab, and a missing molecule repeats in every cell. A real layer has a range of gaps, and boundaries and dirt, and can spread aside to make room. A co-reactant can also change it, as by hydrolysing a silane's remaining ligands. So these numbers don't say whether a real film grows. No barrier in a layer has been checked against a measurement.", "Forty cases on layers were searched again, from another seed and with twice the effort. In r²SCAN+rVV10, 76 bound states moved by 0.06 eV on average (5% of the binding), and three were lower by 0.2 to 0.9 eV. 126 reactions' tops moved by 0.15 eV (13% of their mean distance from the gas's level): 12 were lower by 0.2 to 1.3 eV, and 14 higher by 0.2 to 1.0. So the fastest rate at 250 °C moved over a hundredfold on 17 of 75 faces. Both searches share their potentials and their rules for sites, and can miss the same path.", "Outside the rates, energies are electronic ones, extrapolated to no smearing, with no zero-point, thermal or entropy terms and no spin–orbit coupling. They hold for this slab and coverage, and the slab's size wasn't varied for this case.", "These are calculated steps on ideal slabs, and no forecast of whether or where a film grows, even where the methods agree. A rule that we built on such steps called 22 of 50 published cases of selective deposition rightly (44%), where always saying “no selectivity” gets 25.", "The SiO₂ slab isn't in its lowest form. The values here count from the slab as it was prepared, unless they say otherwise."], "doubts": ["This is one patch of 1.5 nm² of one glass, whose sites differ from each other and from other patches'. It has strained small rings, and hollows about 5 Å deep."], "on_the_full_layer": {"the_layer_alone": {"room_above_the_roomiest_site_Å": 3.2, "gap_eV": {"r²SCAN+rVV10": 5.7, "HSE06-D3(BJ)": 6.59}, "band_edges_from_the_vacuum_eV": {"r²SCAN+rVV10": {"highest_filled": -6.93, "lowest_empty": -1.22}, "HSE06-D3(BJ)": {"highest_filled": -7.57, "lowest_empty": -0.97}}, "dipole_e_Å": 0.06}, "binding": {"value": {"quantity": "adsorption energy of the whole precursor, which is negative where it binds", "eV": {"r²SCAN+rVV10": -0.56, "HSE06-D3(BJ)": -0.7, "optB88-vdW": -0.69, "rev-vdW-DF2": -0.43, "ωB97M-V": -0.65}, "agreement": "The slab's 5 methods with dispersion agree on the sign, and span 0.27 eV, or 48% of r²SCAN+rVV10's value."}, "held_by": "no bond or hydrogen bond, going by distances", "shortest_distances_Å": {"its Zr to an inhibitor's C": 2.93}, "height_of_its_Zr_above_the_undisturbed_layer's_highest_heavy_atom_Å": 0.3, "bader_charge_of_the_bound_molecule_e": -0.02}, "reactions": [{"sort": "exchange of its Cl with the face's O–H", "equation": "O–H* + ZrCl₄ → O–ZrCl₃* + HCl"}, {"sort": "an attack across the Si–O bond that anchors the inhibitor", "equation": "O–[C₃H₉Si]* + ZrCl₄ → O–ZrCl₃* + [C₃H₉Si]Cl", "outcome": "DFT converged a saddle, which in the learned potential leads from the whole precursor to the products. On the way in between the inhibitors, the potential found no hump that lay above both its own top of the reaction and a level 1.1 eV under the gas.", "values": [{"quantity": "energy of the saddle, from the layer and the gas apart", "eV": {"r²SCAN+rVV10": 1.17, "HSE06-D3(BJ)": 1.1, "optB88-vdW": 0.99, "rev-vdW-DF2": 1.26, "ωB97M-V": 0.91}, "agreement": "The slab's 5 methods with dispersion agree on the sign, and span 0.35 eV, or 30% of r²SCAN+rVV10's value."}, {"quantity": "barrier, from the bound precursor to the saddle", "eV": {"r²SCAN+rVV10": 1.73, "HSE06-D3(BJ)": 1.8, "optB88-vdW": 1.68, "rev-vdW-DF2": 1.68, "ωB97M-V": 1.56}, "agreement": "The slab's 5 methods with dispersion span 0.24 eV, or 14% of r²SCAN+rVV10's value."}, {"quantity": "reaction energy with all the products on the surface, from the layer and the gas apart", "eV": {"r²SCAN+rVV10": -0.42, "HSE06-D3(BJ)": -0.6, "optB88-vdW": -0.58, "rev-vdW-DF2": -0.36, "ωB97M-V": -0.56}, "agreement": "The slab's 5 methods with dispersion agree on the sign, and span 0.24 eV, or 57% of r²SCAN+rVV10's value."}, {"quantity": "reaction energy with its last product in the gas, from the layer and the gas apart", "eV": {"r²SCAN+rVV10": -0.06, "HSE06-D3(BJ)": -0.2, "optB88-vdW": -0.1, "rev-vdW-DF2": -0.1, "ωB97M-V": -0.1}, "agreement": "The slab's 5 methods with dispersion agree on the sign, and span 0.14 eV, about a value near zero."}], "states": [{"state": "the reaction's top", "energy_eV": 1.17, "lengths_Å": {"Si137–Cl151": 2.62, "Zr150–O97": 2.17, "Si137–O97": 2.32, "Zr150–Cl151": 2.49}, "height_of_its_Zr_above_the_undisturbed_layer's_highest_heavy_atom_Å": -1.0, "bonded_neighbours_Å": {"O97": "Si79 1.63, Zr150 2.17", "Si137": "C138 1.84, C146 1.85, C142 1.87, Cl151 2.62", "Zr150": "O97 2.17, O80 2.44, Cl152 2.37, Cl153 2.37, Cl154 2.38, Cl151 2.49", "Cl151": "Zr150 2.49, Si137 2.62"}, "bader_charges_e": {"O97": -1.54, "Si137": 2.84, "Zr150": 2.48, "Cl151": -0.67}, "gap_eV": {"r²SCAN+rVV10": 4.19, "HSE06-D3(BJ)": 5.15}, "dipole_e_Å": -0.38}, {"state": "the products on the surface", "energy_eV": -0.42, "lengths_Å": {"Si137–Cl151": 2.14, "Zr150–O97": 1.99, "Si137–O97": 4.39, "Zr150–Cl151": 2.88}, "height_of_its_Zr_above_the_undisturbed_layer's_highest_heavy_atom_Å": -0.9, "bonded_neighbours_Å": {"O97": "Si79 1.61, Zr150 1.99", "Si137": "C146 1.85, C142 1.85, C138 1.86, Cl151 2.14", "Zr150": "O97 1.99, O80 2.54, Cl154 2.36, Cl153 2.37, Cl152 2.38, Cl151 2.88", "Cl151": "Si137 2.14, Zr150 2.88"}, "bader_charges_e": {"O97": -1.46, "Si137": 2.93, "Zr150": 2.48, "Cl151": -0.79}, "gap_eV": {"r²SCAN+rVV10": 4.05, "HSE06-D3(BJ)": 5.05}, "dipole_e_Å": -0.1}, {"state": "the surface without what leaves", "energy_eV": -0.06, "lengths_Å": {"Zr150–O97": 1.99}, "height_of_its_Zr_above_the_undisturbed_layer's_highest_heavy_atom_Å": -1.1, "bonded_neighbours_Å": {"O97": "Si79 1.62, Zr150 1.99", "Zr150": "O97 1.99, O80 2.48, Cl152 2.34, Cl153 2.35, Cl154 2.36"}, "bader_charges_e": {"O97": -1.46, "Zr150": 2.46}, "gap_eV": {"r²SCAN+rVV10": 4.17, "HSE06-D3(BJ)": 5.14}, "dipole_e_Å": -0.48}]}], "rates": {"celsius": [150, 250, 350], "gas_pressure_Pa": 10, "log10_collisions_with_a_site_per_second": [4.2, 4.2, 4.1], "the_whole_molecule": {"vibrations": "estimated", "entropy_of_adsorption_J_per_mol_K_at_250_C_and_1_bar": -161, "desorption": {"log10_prefactor_per_second_at_250_C": 16.4, "arrhenius_activation_energy_eV_at_250_C": {"r²SCAN+rVV10": 0.45, "optB88-vdW": 0.58, "HSE06-D3(BJ)": 0.59, "ωB97M-V": 0.53}, "log10_rate_constant_per_second": {"r²SCAN+rVV10": [11.0, 12.0, 12.7], "rev-vdW-DF2": [12.6, "at once", "at once"], "optB88-vdW": [9.4, 10.8, 11.6], "HSE06-D3(BJ)": [9.3, 10.7, 11.6], "ωB97M-V": [10.0, 11.2, 12.0], "spread": [3.3, null, null]}}, "log10_share_of_sites_taken_if_it_did_not_react": {"r²SCAN+rVV10": [-6.8, -7.9, -8.6], "rev-vdW-DF2": [-8.4, -9.2, -9.7], "optB88-vdW": [-5.2, -6.6, -7.5], "HSE06-D3(BJ)": [-5.1, -6.5, -7.4], "ωB97M-V": [-5.7, -7.0, -7.9], "spread": [3.3, 2.7, 2.3]}}, "reactions": [{"equation": "O–H* + ZrCl₄ → O–ZrCl₃* + HCl"}, {"equation": "O–[C₃H₉Si]* + ZrCl₄ → O–ZrCl₃* + [C₃H₉Si]Cl, where the inhibitor's group is in square brackets", "vibrations": "estimated", "over_its_transition_state_from_the_bound_molecule": {"log10_prefactor_per_second_at_250_C": 11.1, "log10_rate_constant_per_second": {"r²SCAN+rVV10": [-8.7, -4.9, -2.3], "rev-vdW-DF2": [-8.1, -4.4, -1.9], "optB88-vdW": [-8.1, -4.4, -1.9], "HSE06-D3(BJ)": [-9.5, -5.6, -2.9], "ωB97M-V": [-6.6, -3.2, -0.9], "spread": [2.9, 2.4, 2.0]}}, "log10_rate_per_site_per_second_if_it_were_the_only_reaction": {"r²SCAN+rVV10": [-15.5, -12.8, -10.9], "rev-vdW-DF2": [-16.5, -13.6, -11.6], "optB88-vdW": [-13.3, -11.0, -9.4], "HSE06-D3(BJ)": [-14.6, -12.1, -10.4], "ωB97M-V": [-12.4, -10.3, -8.8], "spread": [4.1, 3.3, 2.8]}}]}}, "on_the_layer_with_one_molecule_missing": {"the_layer_alone": {"room_above_the_roomiest_site_Å": 4.3, "gap_eV": {"r²SCAN+rVV10": 5.64, "HSE06-D3(BJ)": 6.53}, "band_edges_from_the_vacuum_eV": {"r²SCAN+rVV10": {"highest_filled": -7.07, "lowest_empty": -1.43}, "HSE06-D3(BJ)": {"highest_filled": -7.71, "lowest_empty": -1.18}}, "dipole_e_Å": -0.1}, "binding": {"value": {"quantity": "adsorption energy of the whole precursor, which is negative where it binds", "eV": {"r²SCAN+rVV10": -0.93, "HSE06-D3(BJ)": -0.98, "optB88-vdW": -0.99, "rev-vdW-DF2": -0.71, "ωB97M-V": -1.06}, "agreement": "The slab's 5 methods with dispersion agree on the sign, and span 0.35 eV, or 38% of r²SCAN+rVV10's value."}, "held_by": "bonding of its Zr to the face's O", "shortest_distances_Å": {"its Zr to the face's O": 2.39}, "height_of_its_Zr_above_the_undisturbed_layer's_highest_heavy_atom_Å": -0.4, "bader_charge_of_the_bound_molecule_e": -0.05}, "reactions": [{"sort": "exchange of its Cl with the face's O–H", "equation": "O–H* + ZrCl₄ → O–ZrCl₃* + HCl", "outcome": "DFT converged a saddle, which in the learned potential leads from the whole precursor to the products. On the way in between the inhibitors, the potential found no hump that lay above both its own top of the reaction and a level 1.1 eV under the gas.", "values": [{"quantity": "energy of the saddle, from the layer and the gas apart", "eV": {"r²SCAN+rVV10": -0.24, "HSE06-D3(BJ)": -0.28, "optB88-vdW": -0.36, "rev-vdW-DF2": -0.11, "ωB97M-V": -0.24}, "agreement": "The slab's 5 methods with dispersion agree on the sign, and span 0.25 eV, or 104% of r²SCAN+rVV10's value."}, {"quantity": "barrier, from the bound precursor to the saddle", "eV": {"r²SCAN+rVV10": 0.69, "HSE06-D3(BJ)": 0.71, "optB88-vdW": 0.62, "rev-vdW-DF2": 0.6, "ωB97M-V": 0.82}, "agreement": "The slab's 5 methods with dispersion span 0.22 eV, or 32% of r²SCAN+rVV10's value."}, {"quantity": "that top less the same reaction's on the clean face, each from its own reactants apart, in its own cell and at its own best site, which needn't be the same one", "eV": {"r²SCAN+rVV10": 0.46, "HSE06-D3(BJ)": 0.44, "optB88-vdW": 0.32, "rev-vdW-DF2": 0.35, "ωB97M-V": 0.45}, "agreement": "The slab's 5 methods with dispersion agree on the sign, and span 0.14 eV, or 30% of r²SCAN+rVV10's value."}, {"quantity": "reaction energy with all the products on the surface, from the layer and the gas apart", "eV": {"r²SCAN+rVV10": -0.54, "HSE06-D3(BJ)": -0.59, "optB88-vdW": -0.67, "rev-vdW-DF2": -0.39, "ωB97M-V": -0.63}, "agreement": "The slab's 5 methods with dispersion agree on the sign, and span 0.28 eV, or 52% of r²SCAN+rVV10's value."}, {"quantity": "reaction energy with its last product in the gas, from the layer and the gas apart", "eV": {"r²SCAN+rVV10": -0.02, "HSE06-D3(BJ)": -0.16, "optB88-vdW": -0.18, "rev-vdW-DF2": 0.03, "ωB97M-V": -0.17}, "agreement": "The slab's 5 methods with dispersion lie on both sides of zero, and span 0.21 eV."}], "states": [{"state": "the reaction's top", "energy_eV": -0.24, "lengths_Å": {"H98–Cl142": 1.45, "Zr138–O97": 2.14, "O97–H98": 1.37, "Zr138–Cl142": 2.78}, "height_of_its_Zr_above_the_undisturbed_layer's_highest_heavy_atom_Å": -0.6, "bonded_neighbours_Å": {"O97": "Si79 1.63, Zr138 2.14", "H98": "Cl142 1.45", "Zr138": "O97 2.14, O80 2.48, Cl141 2.34, Cl139 2.35, Cl140 2.36, Cl142 2.78", "Cl142": "H98 1.45, Zr138 2.78"}, "bader_charges_e": {"O97": -1.47, "H98": 0.49, "Zr138": 2.46, "Cl142": -0.54}, "gap_eV": {"r²SCAN+rVV10": 3.92, "HSE06-D3(BJ)": 4.9}, "dipole_e_Å": -0.62}, {"state": "the products on the surface", "energy_eV": -0.54, "lengths_Å": {"H98–Cl142": 1.33, "Zr138–O97": 2.0, "O97–H98": 2.62, "Zr138–Cl142": 2.97}, "height_of_its_Zr_above_the_undisturbed_layer's_highest_heavy_atom_Å": -0.6, "bonded_neighbours_Å": {"O97": "Si79 1.61, Zr138 2.00", "H98": "Cl142 1.33", "Zr138": "O97 2.00, O80 2.59, Cl139 2.35, Cl141 2.36, Cl140 2.36, Cl142 2.97", "Cl142": "H98 1.33, Zr138 2.97"}, "bader_charges_e": {"O97": -1.48, "H98": 0.41, "Zr138": 2.46, "Cl142": -0.41}, "gap_eV": {"r²SCAN+rVV10": 4.21, "HSE06-D3(BJ)": 5.19}, "dipole_e_Å": -0.62}, {"state": "the surface without what leaves", "energy_eV": -0.02, "lengths_Å": {"Zr138–O97": 1.98}, "height_of_its_Zr_above_the_undisturbed_layer's_highest_heavy_atom_Å": -0.8, "bonded_neighbours_Å": {"O97": "Si79 1.62, Zr138 1.98", "Zr138": "O97 1.98, O80 2.50, Cl141 2.33, Cl139 2.35, Cl140 2.36"}, "bader_charges_e": {"O97": -1.46, "Zr138": 2.46}, "gap_eV": {"r²SCAN+rVV10": 4.14, "HSE06-D3(BJ)": 5.11}, "dipole_e_Å": -0.49}], "positions_Å": {"the reaction's top": "Si79 11.25 6.56 14.89; O80 12.20 7.83 15.46; O97 11.53 5.58 16.16; H98 10.53 5.64 17.09; Zr138 12.69 6.66 17.59; Cl139 13.25 5.08 19.22; Cl140 14.90 6.80 16.75; Cl141 12.51 8.75 18.63; Cl142 10.04 6.24 18.31"}}, {"sort": "an attack across the Si–O bond that anchors the inhibitor", "equation": "O–[C₃H₉Si]* + ZrCl₄ → O–ZrCl₃* + [C₃H₉Si]Cl", "outcome": "DFT converged a saddle, which in the learned potential leads from the whole precursor to the products. On the way in between the inhibitors, the potential found no hump that lay above both its own top of the reaction and a level 1.1 eV under the gas.", "values": [{"quantity": "energy of the saddle, from the layer and the gas apart", "eV": {"r²SCAN+rVV10": 0.73, "HSE06-D3(BJ)": 0.76, "optB88-vdW": 0.68, "rev-vdW-DF2": 0.95, "ωB97M-V": 0.45}, "agreement": "The slab's 5 methods with dispersion agree on the sign, and span 0.50 eV, or 68% of r²SCAN+rVV10's value."}, {"quantity": "barrier, from the bound precursor to the saddle", "eV": {"r²SCAN+rVV10": 1.66, "HSE06-D3(BJ)": 1.75, "optB88-vdW": 1.67, "rev-vdW-DF2": 1.66, "ωB97M-V": 1.5}, "agreement": "The slab's 5 methods with dispersion span 0.25 eV, or 15% of r²SCAN+rVV10's value."}, {"quantity": "reaction energy with all the products on the surface, from the layer and the gas apart", "eV": {"r²SCAN+rVV10": -0.73, "HSE06-D3(BJ)": -0.78, "optB88-vdW": -0.73, "rev-vdW-DF2": -0.45, "ωB97M-V": -0.93}, "agreement": "The slab's 5 methods with dispersion agree on the sign, and span 0.48 eV, or 66% of r²SCAN+rVV10's value."}, {"quantity": "reaction energy with its last product in the gas, from the layer and the gas apart", "eV": {"r²SCAN+rVV10": -0.23, "HSE06-D3(BJ)": -0.22, "optB88-vdW": -0.05, "rev-vdW-DF2": -0.09, "ωB97M-V": -0.29}, "agreement": "The slab's 5 methods with dispersion agree on the sign, and span 0.24 eV, or 104% of r²SCAN+rVV10's value."}], "states": [{"state": "the reaction's top", "energy_eV": 0.73, "lengths_Å": {"Si112–Cl139": 2.7, "Zr138–O96": 2.17, "Si112–O96": 2.2, "Zr138–Cl139": 2.47}, "height_of_its_Zr_above_the_undisturbed_layer's_highest_heavy_atom_Å": -0.7, "bonded_neighbours_Å": {"O96": "Si74 1.63, Si112 2.20, Zr138 2.17", "Si112": "C121 1.86, C113 1.87, C117 1.87, O96 2.20, Cl139 2.70", "Zr138": "O96 2.17, O94 2.30, Cl140 2.37, Cl142 2.37, Cl141 2.40, Cl139 2.47", "Cl139": "Zr138 2.47, Si112 2.70"}, "bader_charges_e": {"O96": -1.57, "Si112": 2.84, "Zr138": 2.51, "Cl139": -0.65}, "gap_eV": {"r²SCAN+rVV10": 4.43, "HSE06-D3(BJ)": 5.35}, "dipole_e_Å": -0.71}, {"state": "the products on the surface", "energy_eV": -0.73, "lengths_Å": {"Si112–Cl139": 2.15, "Zr138–O96": 2.0, "Si112–O96": 3.74, "Zr138–Cl139": 2.74}, "height_of_its_Zr_above_the_undisturbed_layer's_highest_heavy_atom_Å": -0.7, "bonded_neighbours_Å": {"O96": "Si74 1.60, Zr138 2.00", "Si112": "C117 1.85, C121 1.85, C113 1.85, Cl139 2.15", "Zr138": "O96 2.00, O94 2.30, Cl140 2.36, Cl141 2.38, Cl142 2.42, Cl139 2.74", "Cl139": "Si112 2.15, Zr138 2.74"}, "bader_charges_e": {"O96": -1.5, "Si112": 2.93, "Zr138": 2.52, "Cl139": -0.77}, "gap_eV": {"r²SCAN+rVV10": 4.41, "HSE06-D3(BJ)": 5.39}, "dipole_e_Å": -0.66}, {"state": "the surface without what leaves", "energy_eV": -0.23, "lengths_Å": {"Zr138–O96": 1.95}, "height_of_its_Zr_above_the_undisturbed_layer's_highest_heavy_atom_Å": -0.8, "bonded_neighbours_Å": {"O96": "Si74 1.60, Zr138 1.95", "Zr138": "O96 1.95, O94 2.29, Cl140 2.34, Cl141 2.35, Cl142 2.41"}, "bader_charges_e": {"O96": -1.48, "Zr138": 2.51}, "gap_eV": {"r²SCAN+rVV10": 4.54, "HSE06-D3(BJ)": 5.51}, "dipole_e_Å": -0.64}]}], "rates": {"celsius": [150, 250, 350], "gas_pressure_Pa": 10, "log10_collisions_with_a_site_per_second": [4.2, 4.2, 4.1], "the_whole_molecule": {"vibrations": "estimated", "entropy_of_adsorption_J_per_mol_K_at_250_C_and_1_bar": -180, "desorption": {"log10_prefactor_per_second_at_250_C": 17.4, "arrhenius_activation_energy_eV_at_250_C": {"r²SCAN+rVV10": 0.95, "rev-vdW-DF2": 0.72, "optB88-vdW": 1.01, "HSE06-D3(BJ)": 1.0, "ωB97M-V": 1.07}, "log10_rate_constant_per_second": {"r²SCAN+rVV10": [6.1, 8.3, 9.7], "rev-vdW-DF2": [8.7, 10.4, 11.5], "optB88-vdW": [5.4, 7.7, 9.2], "HSE06-D3(BJ)": [5.4, 7.7, 9.3], "ωB97M-V": [4.6, 7.0, 8.7], "spread": [4.1, 3.4, 2.8]}}, "log10_share_of_sites_taken_if_it_did_not_react": {"r²SCAN+rVV10": [-1.9, -4.1, -5.6], "rev-vdW-DF2": [-4.5, -6.2, -7.4], "optB88-vdW": [-1.2, -3.5, -5.1], "HSE06-D3(BJ)": [-1.2, -3.5, -5.1], "ωB97M-V": [-0.5, -2.8, -4.5], "spread": [4.0, 3.4, 2.9]}}, "reactions": [{"equation": "O–H* + ZrCl₄ → O–ZrCl₃* + HCl", "vibrations": "calculated and from the clean face and estimated", "over_its_transition_state_from_the_bound_molecule": {"log10_prefactor_per_second_at_250_C": 13.1, "arrhenius_activation_energy_eV_at_250_C": {"r²SCAN+rVV10": 0.68, "rev-vdW-DF2": 0.59, "optB88-vdW": 0.62, "HSE06-D3(BJ)": 0.7, "ωB97M-V": 0.81}, "log10_rate_constant_per_second": {"r²SCAN+rVV10": [5.0, 6.5, 7.6], "rev-vdW-DF2": [6.1, 7.4, 8.3], "optB88-vdW": [5.8, 7.2, 8.1], "HSE06-D3(BJ)": [4.8, 6.4, 7.5], "ωB97M-V": [3.5, 5.3, 6.6], "spread": [2.6, 2.1, 1.7]}}, "log10_reverse_rate_constant_per_second": {"r²SCAN+rVV10": [10.3, 10.8, 11.2], "rev-vdW-DF2": [10.5, 11.0, 11.4], "optB88-vdW": [10.3, 10.8, 11.2], "HSE06-D3(BJ)": [10.1, 10.7, 11.1], "ωB97M-V": [9.2, 9.9, 10.5], "spread": [1.3, 1.1, 0.9]}, "desorption_of_its_by_product": {"log10_prefactor_per_second_at_250_C": 15.6, "arrhenius_activation_energy_eV_at_250_C": {"r²SCAN+rVV10": 0.43, "rev-vdW-DF2": 0.33, "optB88-vdW": 0.4, "HSE06-D3(BJ)": 0.35, "ωB97M-V": 0.38}, "log10_rate_constant_per_second": {"r²SCAN+rVV10": [10.4, 11.4, 12.1], "rev-vdW-DF2": [11.6, 12.4, 12.9], "optB88-vdW": [10.8, 11.7, 12.3], "HSE06-D3(BJ)": [11.4, 12.2, 12.7], "ωB97M-V": [11.0, 11.9, 12.5], "spread": [1.2, 1.0, 0.8]}}, "log10_chance_that_a_colliding_molecule_reacts_before_it_leaves": {"r²SCAN+rVV10": [-1.4, -1.9, -2.2], "rev-vdW-DF2": [-2.7, -3.0, -3.2], "optB88-vdW": [-0.2, -0.7, -1.2], "HSE06-D3(BJ)": [-0.7, -1.4, -1.8], "ωB97M-V": [-1.1, -1.7, -2.1], "spread": [2.5, 2.3, 2.0]}, "log10_rate_per_site_per_second_if_it_were_the_only_reaction": {"r²SCAN+rVV10": [2.8, 2.3, 1.9], "rev-vdW-DF2": [1.5, 1.2, 0.9], "optB88-vdW": [4.0, 3.5, 3.0], "HSE06-D3(BJ)": [3.5, 2.8, 2.3], "ωB97M-V": [2.9, 2.4, 2.0], "spread": [2.5, 2.3, 2.1]}}, {"equation": "O–[C₃H₉Si]* + ZrCl₄ → O–ZrCl₃* + [C₃H₉Si]Cl, where the inhibitor's group is in square brackets", "vibrations": "estimated", "over_its_transition_state_from_the_bound_molecule": {"log10_prefactor_per_second_at_250_C": 13.1, "log10_rate_constant_per_second": {"r²SCAN+rVV10": [-7.2, -3.3, -0.7], "rev-vdW-DF2": [-7.2, -3.3, -0.7], "optB88-vdW": [-7.3, -3.4, -0.7], "HSE06-D3(BJ)": [-8.3, -4.2, -1.4], "ωB97M-V": [-5.3, -1.8, 0.6], "spread": [3.0, 2.4, 2.0]}}, "log10_rate_per_site_per_second_if_it_were_the_only_reaction": {"r²SCAN+rVV10": [-9.1, -7.4, -6.3], "rev-vdW-DF2": [-11.7, -9.5, -8.1], "optB88-vdW": [-8.5, -6.9, -5.8], "HSE06-D3(BJ)": [-9.5, -7.7, -6.5], "ωB97M-V": [-5.8, -4.7, -4.0], "spread": [5.9, 4.8, 4.1]}}]}}, "run_times": ["annealing of the layer with the learned potential PET-MAD and D3(BJ), 2 runs (137 to 149 atoms): 374 to 556 s each on 16 vCPUs (AMD EPYC).", "search for the precursor's poses on the layer with the learned potential PET-MAD and D3(BJ), 2 runs (142 to 154 atoms): 682 to 899 s each on 16 vCPUs (AMD EPYC, Intel Xeon).", "search for the precursor's reaction in the layer with the learned potential PET-MAD and D3(BJ), 4 runs (142 to 154 atoms): 2,349 to 3,322 s each on 16 vCPUs (AMD EPYC).", "r²SCAN+rVV10 relaxation of a molecule in the DFT code, with the learned potential PET-MAD choosing the steps, 4 runs (2 to 14 atoms): 15 to 23 s each on 8 vCPUs (AMD EPYC).", "r²SCAN+rVV10 single point of a molecule in the DFT code, with a search for lower electronic states, 4 runs (2 to 14 atoms): 16 to 34 s each on 8 vCPUs (AMD EPYC).", "r²SCAN+rVV10 relaxation, with the learned potential PET-MAD choosing the steps, 21 runs (128 to 154 atoms): 31 to 515 s each on 16 vCPUs (AMD EPYC, Intel Xeon).", "anneals by molecular dynamics, and relaxations with a learned potential, and not DFT, 6 runs (142 to 154 atoms): 133 to 220 s each on one shared H100.", "r²SCAN+rVV10 single point, with a search for lower electronic states, 16 runs (128 to 154 atoms): 72 to 519 s each on 16 vCPUs (AMD EPYC, Intel Xeon).", "r²SCAN+rVV10 search for a saddle in the DFT code, with the learned potential PET-MAD choosing the steps, 4 runs (142 to 154 atoms): 61 to 198 s each on 16 vCPUs (AMD EPYC, Intel Xeon).", "rev-vdW-DF2 single point, with a search for lower electronic states, 2 runs (137 to 149 atoms): 59 to 65 s each on 16 vCPUs (AMD EPYC).", "optB88-vdW single point, with a search for lower electronic states, 2 runs (137 to 149 atoms): 66 to 127 s each on 16 vCPUs (Intel Xeon).", "HSE06-D3(BJ) single point, with a search for lower electronic states, 2 runs (137 to 149 atoms): 14 to 16 s each on one H200.", "ωB97M-V single point, with a search for lower electronic states, 2 runs (137 to 149 atoms): 24 to 26 s each on one H200.", "rev-vdW-DF2 single point of a molecule in the DFT code, with a search for lower electronic states, 4 runs (2 to 14 atoms): 15 to 32 s each on 8 vCPUs (AMD EPYC).", "optB88-vdW single point of a molecule in the DFT code, with a search for lower electronic states, 4 runs (2 to 14 atoms): 11 to 85 s each on 8 vCPUs (AMD EPYC, Intel Xeon).", "HSE06-D3(BJ) single point of a molecule in the DFT code, with a search for lower electronic states, 4 runs (2 to 14 atoms): 14 to 129 s each on 8 vCPUs (AMD EPYC, Intel Xeon).", "ωB97M-V single point of a molecule in the DFT code, with a search for lower electronic states, 4 runs (2 to 14 atoms): 35 to 249 s each on 8 vCPUs (AMD EPYC, Intel Xeon).", "rev-vdW-DF2 single points on 7 structures in the DFT code, with a search for lower electronic states, 2 runs (142 to 154 atoms): 355 to 1,199 s each on 16 vCPUs (AMD EPYC, Intel Xeon).", "optB88-vdW single points on 7 structures in the DFT code, with a search for lower electronic states, 2 runs (142 to 154 atoms): 400 to 419 s each on 16 vCPUs (AMD EPYC).", "HSE06-D3(BJ) single points on 7 structures in the DFT code, with a search for lower electronic states, 2 runs (142 to 154 atoms): 1,834 to 2,812 s each on 16 vCPUs (AMD EPYC, Intel Xeon).", "ωB97M-V single points on 7 structures in the DFT code, with a search for lower electronic states, 2 runs (142 to 154 atoms): 3,800 to 4,301 s each on 16 vCPUs (AMD EPYC).", "r²SCAN+rVV10 force constants by finite differences in the DFT code, 4 runs (137 to 154 atoms): 165 to 899 s each on 16 vCPUs (AMD EPYC, Intel Xeon).", "r²SCAN+rVV10 force constants by finite differences in the DFT code (5 atoms): 136 s on 8 vCPUs (AMD EPYC)."]}